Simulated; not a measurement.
{"formula": "Ba2SnS4", "space_group": "P2_1/c", "property": "spin–orbit splittings at the band edges", "method": {"name": "r²SCAN with spin–orbit coupling", "program": "dft", "known_error": "In our tests on 11 semiconductors with no atom heavier than tellurium, r²SCAN's split-off energies were typically 5% under the measured ones (in Carrier and Wei, arXiv:cond-mat/0403409), while its gaps are usually too narrow, and its spin splittings have had only one test against measurement (Sakano et al., arXiv:1205.3005)."}, "notes": ["The bands, and so the gap, were made self-consistent with spin–orbit coupling, with no atom moved.", "The crystal has an inversion, which with time reversal keeps every level twofold, so no band's spins are split.", "The remaining notes are on the crystal's structure and ground state.", "The gap in r²SCAN+rVV10 is typically 20 to 30% too narrow, by our tests."], "values": {"r²SCAN_gap_without_the_coupling_eV": 2.46, "r²SCAN_gap_with_the_coupling_eV": 2.45, "valence_top_at": "Γ", "conduction_bottom_at": "Γ", "valence_spin_splitting_meV": 0, "valence_spin_splitting_coefficient_α_eV_Å": 0, "conduction_spin_splitting_meV": 0, "conduction_spin_splitting_coefficient_α_eV_Å": 0}, "structure": {"cell": {"a": 8.543, "b": 8.488, "c": 11.998, "beta": 112.59}, "sites": [["Ba", "4e", 0.0434, 0.2018, 0.3519], ["Ba", "4e", 0.4289, 0.1264, 0.1653], ["Sn", "4e", 0.2991, 0.6871, 0.9901], ["S", "4e", 0.0885, 0.6142, 0.4422], ["S", "4e", 0.2425, 0.0167, 0.6089], ["S", "4e", 0.2711, 0.5979, 0.7944], ["S", "4e", 0.4291, 0.1931, 0.9026]], "relaxed_in": "r²SCAN+rVV10", "starting_structure": "a calculated one from the Materials Project"}, "ground_state": {"method": "r²SCAN+rVV10", "program": "dft", "energy_above_hull_meV_per_atom": 0, "magnetic_order": "none"}, "notes_on_the_results": {"notes": ["Without the coupling, the valence edge at Γ has three levels within 244 meV. With it, the second pair of levels there lies 74 meV lower than the first, and the third 262 meV lower. The closest fit to one threefold level has a split-off energy of 76 meV. That doesn't count as a value, since unrelated levels can fit an energy so far under their spread by chance.", "Without the coupling, the conduction edge isn't a threefold level that lies clear of the other bands, so it gets no split-off energy."]}, "run_times": {"this_property": ["r²SCAN single point (28 atoms, 12 k-points): 16 s on 4 vCPUs (AMD EPYC).", "r²SCAN single point (28 atoms, 60 k-points): 17 s on 16 vCPUs (AMD EPYC).", "r²SCAN single point with band energies, 2 runs (28 atoms, 12 k-points): 10 s (bands at 5 k-points) and 21 s (bands at 59 k-points) on 16 vCPUs (AMD EPYC).", "r²SCAN+SOC single point with band energies (28 atoms, 12 k-points, with a search for the band edges over many further k-points): 39 s on 16 vCPUs (Intel Xeon).", "Together these used 24 vCPU-minutes."]}}